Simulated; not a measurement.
{"material": "AuSn", "family": "alloyed compounds of solder joints and wire bonds", "design": {"compound": "AuSn", "pad_additive": "none", "pad_percent": 20, "solder_additive": "none", "solder_percent": 30}, "formula": "AuSn", "started_from": "a measured structure of the plain compound (Zeitschrift für Physikalische Chemie, Abteilung B: Chemie der Elementarprozesse, Aufbau der Materie 14, 91, 1931; Crystallography Open Database 1510301)", "space_group_of_that_start": "P6_3/mmc", "method": "r²SCAN, at 0 K, with the cell and atoms relaxed and without spin–orbit coupling", "check_against_measurements": {"summary": "For plain compounds the change of volume passed its check against diffraction, where differences between two missed by 1.6 percentage points (root mean square, 106 crystals), or 2.1 for those of Fe and Co (19). So did an additive's effect on it in alloys without Fe or Co, missing by 0.8 in 10 series. The heat was compared with calorimetry on 52 crystals, and on 11 additions, whose effects it missed by 3.7 kJ for each mole of atoms, against a bar of 2.5, and the energy above rivals is unchecked.", "properties": {"change of volume": {"bar": "missed, with an error in an additive's effect of 1.01 percentage points in alloys with Fe or Co, the only ones that missed, against a bar of 1 and 1.7 for predicting no change", "least_change_taken_as_resolved": "2.2 percentage points"}, "heat of reaction": {"bar": "missed, with an error in a change of 11 kJ for each mole of atoms, against a bar of 8 and 27 for predicting no change", "least_change_taken_as_resolved": "11.1 kJ/mol of atoms"}}}, "warnings": "The compound is in the lowest of the ordered structures that were tried, which isn't always the one that is known, and it may form only when hot or under pressure. Most measured compounds of Cu, Ni, Fe and Co give out more heat than is calculated, so a positive heat needn't mean that one doesn't form. The rivals are the elements and a list of binary compounds, calculated in the same way, with no solid solutions or ternary compounds. Phonons aren't tested.", "volume_change_on_forming_from_the_solid_elements_percent": 2.07, "heat_of_formation_kJ_per_mole_of_atoms": -18.6, "energy_above_its_rivals_kJ_per_mole_of_atoms": -6.2, "rivals_lowest_mixture_by_shares_of_the_atoms": {"Au": 0.25, "AuSn2": 0.75}, "largest_move_of_an_atom_on_relaxing_angstrom": 0.0, "largest_strain_of_the_cells_shape_percent": 0.5, "passes_the_test_of_stability": true, "test_of_stability": "On relaxing, no atom moves by over 0.6 Å and the cell's shape strains by at most 12%. The crystal also lies at most 5 kJ for each mole of atoms above its rivals, or, if the compound without additives already lies above its own rivals, at most 5 kJ more than that.", "volume_cubic_angstrom_per_atom": 23.016, "density_g_per_cm3": 11.387, "structure_before_relaxing": {"cell_angstrom": [[4.323, 0.0, 0.0], [-2.1615, 3.7438, 0.0], [0.0, 0.0, 5.523]], "symbols": ["Au", "Au", "Sn", "Sn"], "fractional_positions": [[0.0, 0.0, 0.0], [0.0, 0.0, 0.5], [0.33333, 0.66667, 0.25], [0.66667, 0.33333, 0.75]]}, "structure_after_relaxing": {"cell_angstrom": [[4.355, 0.0, 0.0], [-2.1775, 3.7716, 0.0], [0.0, 0.0, 5.6052]], "symbols": ["Au", "Au", "Sn", "Sn"], "fractional_positions": [[0.0, 0.0, 0.0], [0.0, 0.0, 0.5], [0.33333, 0.66667, 0.25], [0.66667, 0.33333, 0.75]]}, "unused_percentage": "Where the design's additive is \"none\", nothing is added, and the percentage beside it has no effect.", "run_times": ["r²SCAN relaxation of the cell, 2 runs (4 atoms): 17 to 24 s each on 4 vCPUs (AMD EPYC).", "r²SCAN bands in the DFT code (4 atoms): 6 s on 16 vCPUs (AMD EPYC)."]}